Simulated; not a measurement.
{"formula": "BaSrNF", "space_group": "R3m", "property": "surface energy and band edges", "of": {"face": "(0 1 -1 2)", "terminations": ["half a plane of F, with Ba at 1.40 Å beneath it as cut", "half a plane of F, with Sr at 0.56 Å beneath it as cut"]}, "method": {"name": "r²SCAN on a slab", "program": "dft"}, "notes": ["The cut leaves half of one plane on each side, and a face that ends in a whole plane can have very different values.", "The cut breaks 5.7 Ba–F (3.09 Å), 5.7 Sr–F (2.68 Å), 3.8 Ba–N (2.65 Å) and 3.8 Sr–N (2.62 Å) bonds per nm², for the two new faces together.", "The slab's two sides differ, so its energy and stress are their means, and any pair of numbers is in the order of the terminations.", "The slab is bare and stoichiometric. A learned potential (PET-OMat) chose its cut.", "The remaining notes are on the crystal's structure and ground state.", "The gap in r²SCAN is typically 20 to 30% too narrow, by our tests."], "caution": "Some of these results are doubtful; see the notes after them.", "values": {"mean_surface_energy_J_per_m2": null, "ionisation_energy_eV": null, "electron_affinity_eV": null}, "structure": {"cell": {"a": 3.795, "c": 19.904}, "sites": [["Ba", "3a", 0, 0, 0], ["Sr", "3a", 0, 0, 0.1864], ["N", "3a", 0, 0, 0.5921], ["F", "3a", 0, 0, 0.776]], "relaxed_in": "r²SCAN", "starting_structure": "a calculated one from the Alexandria database", "slab": {"atoms": 56, "thickness_A": 21.8, "surface_cell": {"a": 6.99, "b": 7.59, "gamma": 90.0}}}, "ground_state": {"method": "r²SCAN", "program": "dft", "energy_above_hull_meV_per_atom": 16, "magnetic_order": "none"}, "notes_on_the_results": {"notes": ["As cut, the slab has an electric field inside, from a polar cut or from charge that passes between its sides, and it wasn't relaxed. Another termination of this face needn't have one. Such a field tilts a slab's levels, and makes its energy depend on its thickness. So its figures are unreliable, and none is given as a value."], "on_the_method": {"known_error": "None applies, since it gives no value."}}, "run_times": {"this_property": ["The learned potential PET-OMat, first guess at the structure, which DFT may not use (4 atoms): 13 s on 4 vCPUs (AMD EPYC).", "The learned potential PET-OMat, screening and relaxations of candidate slabs, 6 runs (at most 128 atoms): from 26 s (1 face) to 2.3 min (13 faces) on 16 vCPUs (AMD EPYC), summing to 5.3 min.", "r²SCAN single point, 19 runs: from 11 s (24 atoms, 24 k-points, cell with vacuum) to 4.1 min (80 atoms, 40 k-points, cell with vacuum) on 16 vCPUs (AMD EPYC), summing to 20 min.", "r²SCAN single point, 15 runs: from 6 s (4 atoms, 144 k-points) to 98 s (4 atoms, 2,400 k-points) on 4 vCPUs (AMD EPYC), summing to 6.9 min.", "r²SCAN relaxation in a fixed cell, 2 runs (cell with vacuum): 20 s (28 atoms, 9 k-points, 5 steps) and 66 s (40 atoms, 16 k-points, 8 steps) on 16 vCPUs (AMD EPYC).", "r²SCAN single point with band energies (40 atoms, 25 k-points, bands at 20 k-points, cell with vacuum): 64 s on 16 vCPUs (AMD EPYC).", "r²SCAN single point with band energies (4 atoms, 108 k-points, bands at 1 k-point): 5 s on 4 vCPUs (AMD EPYC).", "HSE06 single point with band energies (4 atoms, 108 k-points, bands at 2 k-points): 11 s on 16 vCPUs (AMD EPYC).", "HSE06 single point (28 atoms, 9 k-points, cell with vacuum): 43 s on 16 vCPUs (AMD EPYC).", "Together these used 8.2 vCPU-hours.", "These runs were for 9 cuts of its faces together."]}}